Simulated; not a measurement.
{"formula": "Ni5Ir", "space_group": "P4/mmm", "property": "magnetic ground state among collinear orders", "method": {"name": "r²SCAN", "program": "dft", "known_error": "On metals of V to Ni other than oxides and halides in our tests, it told rightly whether a magnet has a net moment or is an antiferromagnet in 82 of 96, made strong magnets' net moments 14% too large on average, and gave moments to 13 of 22 that have no magnetic order. Its competing phases and elements may have used any of our builds. Put on one zero, their energies agreed within 0.13 meV per atom in nine of ten, but about one magnetic run in fifty ended in another state."}, "notes": ["The moments are spins alone, and a site's is that within a sphere whose radius is about 0.4 of its atom's shortest bond.", "A label such as Ni1 counts that element's sites, in the structure's order.", "The values with spin–orbit coupling rest on a further run, with no atom moved and the spins started along c. All the others leave it out.", "Moments that are too large can reverse the polarisation's sign, as they do in iron.", "In our tests r²SCAN made most magnetic metals' net moments too large, a few by over half. A weak moment can be several times too large, and even a large one may not be real."], "caution": "Some of these results are doubtful; see the notes after them.", "structure": {"cell": {"a": 2.556, "c": 10.404}, "sites": [["Ni", "1a", 0, 0, 0], ["Ni", "2g", 0, 0, 0.3218], ["Ni", "2h", 0.5, 0.5, 0.1587], ["Ir", "1d", 0.5, 0.5, 0.5]], "relaxed_in": "r²SCAN", "starting_structure": "a calculated one from the Alexandria database"}, "values": {"magnetic_order": "ferromagnetic", "kind_of_order_is_decided_in_this_method": true, "net_moment_μB_per_formula_unit": 4.4, "magnetisation_T": 0.75, "site_moments_μB": {"Ni1": 0.83, "Ni2": 0.8, "Ni3": 0.84, "Ir": 0.62}, "spin_polarisation_at_fermi_level_percent": -60, "with_spin_orbit": {"sizes_of_spin_moments_μB": {"Ni": 0.8, "Ir": 0.59}, "net_spin_moment_μB_per_formula_unit": 4.28}, "without_it_on_the_same_k_points": {"sizes_of_spin_moments_μB": {"Ni": 0.82, "Ir": 0.69}, "net_spin_moment_μB_per_formula_unit": 4.46}, "list_of_orders": [{"order": "parallel spins", "energy_meV_per_magnetic_atom": 0}, {"order": "spins opposed in none of the Ni1–Ni3 pairs at 2.45 Å, none of the Ni2–Ni3 pairs at 2.48 Å, none of the Ni1–Ni1 pairs at 2.56 Å and all of the Ni2–Ni2 pairs at 3.71 Å (no moment on Ir)", "energy_meV_per_magnetic_atom": 7.2}, {"order": "spins opposed in half of the Ni1–Ni3 pairs at 2.45 Å and half of the Ni1–Ni1 pairs at 2.56 Å (0.6 μB on only 3/5 of the Ni and 0.1 μB on Ir)", "energy_meV_per_magnetic_atom": 62}]}, "ground_state": {"method": "r²SCAN", "program": "dft", "energy_above_hull_meV_per_atom": 57}, "notes_on_the_results": {"notes": ["By their coarse meshes of k-points, the list's energies can be several meV off.", "The polarisation is averaged over about 0.1 eV, and is negative since it favours the minority spin.", "Another structure of this formula, one from Alexandria in space group C2/m, lies 42 meV per atom below the crystal.", "This is the lowest state found from 27 collinear starts. The list's distances and energies, per Ni or Ir atom, are from rougher runs with fewer k-points, on the structure relaxed from parallel spins. With the two compared states relaxed and with the full k-points, the best other state lies 6.6 meV per Ni or Ir atom higher. The list leaves out further states, from +63 up."]}}